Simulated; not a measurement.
{"formula": "LaAl3O6", "space_group": "C2/c", "property": "electric field gradients and quadrupole couplings", "method": {"name": "r²SCAN", "program": "dft", "known_error": "In our tests on 74 crystals, 83 quadrupole couplings of various elements lay typically 10% from the measured ones, and within 25% four times in five, though small ones can be far off."}, "notes": ["The gradients are for atoms at rest. Vzz is the tensor's principal value of largest size. A coupling is the size of eQVzz/h, for the isotope's tabulated quadrupole moment Q (Stone, IAEA, INDC(NDS)-0833, 2021). A site's number counts its element's sites in the structure's order.", "The remaining notes are on the crystal's structure and ground state.", "The gap in r²SCAN is typically 20 to 30% too narrow, by our tests."], "structure": {"cell": {"a": 10.785, "b": 8.888, "c": 6.23, "beta": 119.04}, "sites": [["La", "4e", 0, 0.1851, 0.25], ["Al", "4e", 0, 0.8084, 0.25], ["Al", "8f", 0.2042, 0.4411, 0.1754], ["O", "8f", 0.103, 0.2841, 0.0214], ["O", "8f", 0.1097, 0.0804, 0.6807], ["O", "8f", 0.1725, 0.4291, 0.4356]], "relaxed_in": "r²SCAN", "starting_structure": "a calculated one from the Alexandria database"}, "values": {"sites": {"La": {"Vzz_1e21_V_per_m2": -25.5, "asymmetry": 0.58, "isotope": "139La", "quadrupole_coupling_size_MHz": 127, "highest_NQR_line_MHz": 26.2}, "Al1": {"Vzz_1e21_V_per_m2": -1.5, "asymmetry": 0.69, "Vzz_axis": "at 29° to its shortest bond (to O)", "isotope": "27Al", "quadrupole_coupling_size_MHz": 5.32, "highest_NQR_line_MHz": 1.48}, "Al2": {"Vzz_1e21_V_per_m2": 3.11, "asymmetry": 0.38, "Vzz_axis": "at 58° to its shortest bond (to O)", "isotope": "27Al", "quadrupole_coupling_size_MHz": 11.0, "highest_NQR_line_MHz": 3.22}, "O1": {"Vzz_1e21_V_per_m2": 2.82, "asymmetry": 0.4, "isotope": "17O", "quadrupole_coupling_size_MHz": 1.74, "highest_NQR_line_MHz": 0.508}, "O2": {"Vzz_1e21_V_per_m2": 2.67, "asymmetry": 0.69, "isotope": "17O", "quadrupole_coupling_size_MHz": 1.65, "highest_NQR_line_MHz": 0.461}, "O3": {"Vzz_1e21_V_per_m2": 4.58, "asymmetry": 0.62, "isotope": "17O", "quadrupole_coupling_size_MHz": 2.84, "highest_NQR_line_MHz": 0.8}}}, "ground_state": {"method": "r²SCAN", "program": "dft", "energy_above_hull_meV_per_atom": 103, "magnetic_order": "none"}, "notes_on_the_results": {"notes": ["By Löwdin's projections, Al1's p orbital along the axis of Vzz holds 0.42 electrons, and the two across it 0.40 each on average; Al2's p orbital along the axis of Vzz holds 0.36 electrons, and the two across it 0.42 each on average. These counts move charge from anions to cations, so they compare only between sites with like neighbours, and to about 0.03 electron. In our tests an imbalance of under 0.2 electron followed the gradient poorly."]}, "run_times": {"this_property": ["r²SCAN single point with electric field gradients (20 atoms, 144 k-points): 6 s on 16 vCPUs (AMD EPYC).", "r²SCAN single point (20 atoms, 144 k-points): 8 s on 16 vCPUs (AMD EPYC).", "Together these used 3.7 vCPU-minutes."]}}